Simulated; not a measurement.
{"formula": "Sr2Bi2O2Se3", "space_group": "C2/m", "property": "point defect", "of": {"defect": "Ni on Bi's site"}, "method": {"name": "r²SCAN supercell at one k-point, searched from several starting structures in PBEsol, corrected for its size, and set against HSE06's band edges", "program": "VASP 6.6.1, with our DFT code for the band edges and the permittivity, and pydefect 0.10.1 for the correction", "known_error": "Twenty-nine levels of Ti to Cu, nearly all in tetrahedral semiconductors, were 0.2 eV from measured ones on average, but both in gaps of over 3.5 eV were 0.8 too high; formation energies were 0.5 eV off for Schottky and Frenkel pairs, nearly all in halides, and a like calculation of neutral oxygen vacancies was 0.8 eV off."}, "notes": ["Charges from +1 to −3 were calculated, in a supercell of 54 atoms whose images lie 10.2 Å apart. There, at one mean-value k-point, away from Γ, VASP relaxed 31 defect structures with PBEsol, and then, with r²SCAN, the best at each charge that the defect held. A relaxation stops, often at its first step in the second functional, once it is predicted to gain under 4 meV more in the first or 8 meV in the second, and that gain is counted. One that runs out of steps may have up to 50 meV left. The size correction (after Kumagai and Oba) uses a static permittivity of 12 to 83 by axis.", "Only the nearest neighbours are listed, so longer bonds may be left out.", "The remaining notes are on the crystal's structure and ground state.", "Without spin–orbit coupling, the gap in r²SCAN of a compound of Pb, Bi or Po can be far wider than the real one, as it is in PbTe and Bi₂Te₃.", "With spin–orbit coupling a gap in r²SCAN is usually too narrow, so it needn't be nearer the real one than the gap without."], "caution": "Some of these results are doubtful; see the notes after them.", "values": {"host_band_gap_eV": 1.69, "stable_charges": [0, -1, -2], "further_charges_may_be_stable": true, "transition_levels": [{"charges": "0/-1", "above_valence_band_eV": null, "below_conduction_band_eV": null}, {"charges": "-1/-2", "above_valence_band_eV": 1.33, "below_conduction_band_eV": 0.36}], "formation_energy_with_fermi_level_at_valence_band_top_eV": {"0": null, "-1": 1.63, "-2": 2.96, "-3": 4.83}, "formation_energy_with_fermi_level_in_mid_gap_eV": 0.78, "growth_for_these_energies": {"favours_the_defect": "most", "chemical_potentials_from_elements_at_0_K_eV": {"Ni": -0.5, "Bi": -0.89}, "in_equilibrium_with": ["solid SrSe from the Materials Project", "solid NiO from the Materials Project", "solid Ni₃Se₄ from the Materials Project", "solid SrSeO₃ from the Materials Project"]}, "unpaired_electrons": {"-1": 2, "-2": 1}, "capture_of_a_carrier": {"charge_before": -2, "captures": "hole", "zero_phonon_line_eV": 1.33, "relaxation_energy_eV": 0.97, "mean_phonon_energy_meV": 23, "huang_rhys_factor": 41.6, "classical_barrier_to_nonradiative_capture_eV": 0.03, "emission_peak_if_radiative_eV": null, "emission_width_at_300_K_eV": null}}, "structure": {"cell": {"a": 13.566, "b": 4.101, "c": 9.581, "beta": 123.17}, "sites": [["Sr", "4i", 0.1069, 0, 0.3977], ["Bi", "4i", 0.3086, 0, 0.8624], ["O", "4i", 0.3126, 0, 0.6479], ["Se", "2a", 0, 0, 0], ["Se", "4i", 0.3714, 0, 0.2858]], "relaxed_in": "r²SCAN", "starting_structure": "a measured one from the Crystallography Open Database"}, "ground_state": {"method": "r²SCAN", "program": "our DFT code", "energy_above_hull_meV_per_atom": 0, "magnetic_order": "none"}, "notes_on_the_results": {"notes": ["Aligned by the mean electrostatic potential, HSE06's valence-band top lies 0.18 eV below r²SCAN's, and its conduction-band bottom 0.03 eV above r²SCAN's, whose gap is 1.48 eV with the supercell's settings. These values leave out spin–orbit coupling, which narrows the ground state's gap by 0.45 eV. Unless it is said below, a deep level stays put while those edges move, so its depth changes by that edge's shift.", "The level (0/−1) isn't given: a further hole may well be held like the one before it, but this method can't show how deeply. It isn't known whether the defect can turn positive.", "At a charge of −1, with two unpaired electrons and 82% of the atoms' spin on one Ni, it has 1 O at 1.86 Å and 3 Se at 2.48 to 2.72 Å, where Bi had 1 O at 2.08 Å and 4 Se at 2.90 to 2.99 Å (of which 1 Se is now 3.33 Å away), and lies 0.5 Å off the site. At a charge of −2, with one unpaired electron and 84% of the atoms' spin on one Ni, it has 1 O at 1.88 Å and 2 Se at 2.34 to 2.44 Å, where Bi had 1 O at 2.08 Å and 4 Se at 2.90 to 2.99 Å (of which 2 Se are now 3.88 to 3.94 Å away), and lies 1.2 Å off the site.", "At a charge of −3 it or the atoms near it can rearrange, but the best such structure that was found misses being stable by 0.18 eV where it comes nearest: it has 1 O at 1.84 Å and 2 Se at 2.24 to 3.06 Å, where Bi had 1 O at 2.08 Å and 4 Se at 2.90 to 2.99 Å (of which 2 Se are now 3.87 to 4.37 Å away), and lies 1.6 Å off the site.", "At a charge of −2 the defect can capture a hole from the valence-band top, which frees 1.33 eV. The atoms then move, by 11.1 amu^½ Å in mass-weighted distance, and give 0.97 eV to phonons, so the emission peaks at 0.36 eV. Of that relaxation, 0.17 eV is the correction for the cell's size, mostly for the ions' polarisation beyond it. The motion and its forces are only those within the cell. By the forces that set off that motion, the phonons' mean energy is 23 meV, and so the Huang–Rhys factor is 42. That makes the band 0.35 eV wide at half its height in the cold, and 0.54 eV at 300 K. The two states' parabolas cross 0.03 eV up, which is the classical barrier to capture without light. Any error in HSE06's gap passes into these energies. Stiff modes rule the phonons' mean energy, so the Huang–Rhys factor is a lower bound. This isn't the light of a transition within Ni's own d or f shells, which wasn't calculated. By these energies so much of what the capture frees goes to phonons that it would hardly give light, so its peak and width are only for information. In our tests in GaN, this method's emission peaks were 0.15 to 0.9 eV too low.", "Where Ni has a partly filled d or f shell, its levels are less sure, since r²SCAN misplaces such a shell. Not every starting structure settled in the search for a distortion that traps a hole at a charge of −3, so a lower state at a charge of −2 may have been missed.", "These further numbers aren't settled. By r²SCAN's own states, at +1, 0, −1, −2 and −3, (0/−1) lies 0.02 eV inside the valence band. At a charge of −2 the search for a trapped hole found one that is bound by 1.42 eV, but its level reached the gap's other edge, where this method can't follow it.", "These numbers aren't settled, and are only for information. With the Fermi level at the valence-band top, the formation energy came out at 1.62 eV or less at a charge of 0. A bound isn't a run's energy, but that of the next charge with a weakly bound carrier added.", "With the Fermi level at the valence-band top, the formation energy is 1.83 eV at a charge of +1. By these runs that charge is never stable, and in a larger cell the defect may not keep it.", "O₂ is taken as no richer than at 1000 K and 1 bar, and all else is at 0 K. With the Fermi level less than 0.21 eV below the conduction-band bottom its energy is below zero, so it would form until it had pushed the Fermi level back.", "The remaining notes are on the crystal's structure and ground state.", "The crystal's relaxation began in space group P2_1/c with 18 atoms in the primitive cell, and ended within 0.03 Å of the higher symmetry of space group C2/m."]}, "run_times": {"this_property": ["Our DFT code, r²SCAN single point (9 atoms, 48 k-points): 8 s on 4 vCPUs (AMD EPYC).", "Our DFT code, HSE06 single point with band energies (9 atoms, 81 k-points, bands at 5 k-points): 2.6 min on 16 vCPUs (AMD EPYC).", "Our DFT code, r²SCAN single point with band energies (9 atoms, 108 k-points, bands at 4 k-points): 24 s on 4 vCPUs (AMD EPYC).", "Our DFT code, r²SCAN DFPT Γ-point phonons, permittivity and Born charges with their ground state (9 atoms, 81 k-points, 375-point k-mesh for the density and further k-points of its own for the field's response): 1.9 min on 16 vCPUs (AMD EPYC).", "pydefect, finite-size charge corrections, 41 runs: 2 to 9 s each on 4 vCPUs (AMD EPYC), summing to 2.4 min.", "Its runs, timed or not, include those on the perfect crystal, and any on an element, but not those behind its hull of competing phases."]}}